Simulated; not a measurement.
{"formula": "Y5PtZn4", "space_group": "P4/mmm", "property": "optical response and colour of a metal", "method": {"name": "r²SCAN", "program": "dft", "known_error": "In our tests on 21 metals, its reflectance near 633 nm missed the measured one by 4 percentage points in the median, but by 19 to 28 in copper, TiN and AuAl₂, and in an earlier test by 38 in VN."}, "notes": ["The spectrum is that of independent particles, without local fields or spin–orbit coupling. The free electrons' damping isn't calculated, but taken as 0.1 eV. The transitions between bands are smeared by 0.1 eV, and their lifetimes, which would smooth peaks and dips, are left out.", "A reflectance is a flat surface's at normal incidence, and the colour is that of its mirror reflection in daylight. They and ε are means over polarisations. The film is free-standing and has that mean ε, and the sunlight is AM1.5G. The sphere is far smaller than the wavelength, and a value for a range is a mean over photon energy.", "The lowest plasmon is taken as the first energy at which ε₁ rises through zero with an ε₂ under 2, or under 5 if that zero is sharp. The strongest peak of energy loss can lie far higher. Over 8 eV ε₁ often grazes zero, so the plasmon can be many eV wide, and another zero could have counted. Its energy hasn't been tested against measurement."], "structure": {"cell": {"a": 3.556, "c": 17.636}, "sites": [["Y", "1a", 0, 0, 0], ["Y", "2g", 0, 0, 0.2026], ["Y", "2g", 0, 0, 0.4055], ["Pt", "1d", 0.5, 0.5, 0.5], ["Zn", "2h", 0.5, 0.5, 0.1017], ["Zn", "2h", 0.5, 0.5, 0.3007]], "relaxed_in": "r²SCAN", "starting_structure": "a calculated one from the Alexandria database"}, "values": {"unscreened_plasma_energy_of_free_electrons_eV": 3.81, "least_unscreened_plasma_energy_over_polarisations_eV": 3.08, "polarisation_of_plasmon_and_onset": "across c", "lowest_plasmon_eV": 12.49, "interband_onset_eV": null, "reflectance_percent": {"450 nm": 45, "550 nm": 47, "633 nm": 49, "650 nm": 50}, "permittivity_at_633_nm": {"ε1": -0.44, "ε2": 15}, "interband_ε2": {"0.5 eV": 36, "0.75 eV": 28, "1 eV": 24, "1.25 eV": 21, "1.5 eV": 19, "2 eV": 14, "3 eV": 12, "5 eV": 6.4}, "plasmonic_quality_−ε1/ε2_at_633_nm": 0.03, "colour_CIELAB": {"L*": 74, "a*": 0, "b*": 2, "C*": 2}, "sunlight_absorbed_by_an_opaque_piece_percent": 45, "daylight_through_a_10_nm_film_percent": 31, "width_of_hyperbolic_range_eV": 0.0, "absorption_of_a_small_sphere_in_water_um2_per_um3": {"400 to 700 nm": 19, "700 to 1350 nm": 7.2}, "mean_interband_ε2_from_800_to_2500_nm": 25}, "ground_state": {"method": "r²SCAN", "program": "dft", "energy_above_hull_meV_per_atom": 15, "magnetic_order": "none"}, "notes_on_the_results": {"notes": ["The free electrons' plasma energy is 3.81 eV (4.1 across c and 3.1 along c). The plasmon is given for light polarised across c, where the crystal conducts best. That polarisation's ε₁ first rises through zero at 1.96 eV, but with an ε₂ of 14 that is too damped to count as a plasmon. The lowest zero that is sharp, or has little loss, is the plasmon at 12.49 eV.", "For light polarised across c, the ε₂ of the transitions between bands is already over 1 at 0.3 eV, the lowest energy that is looked at, so no onset is given. A clear window, in which it stays under 1 just above the plasmon, is looked for only where the plasmon lies under 5 eV.", "At 633 nm, depending on the polarisation, it reflects 48% across c and 52% along c, a contrast of 5 points by the unrounded values.", "The absorption of a small sphere of it in water has no strong, clear peak between 0.5 and 5 eV, but rises to 81 μm² per μm³ by 5 eV. The sphere's plasmon needs ε₁ near −3.5 and a small ε₂.", "From 1.97 eV to 2.51 eV, ε₁ is negative for one polarisation and positive for another, and that is the widest of several such stretches. But to count as hyperbolic it has to be larger in size than ε₂ in both, and no such range is 0.05 eV wide. Within that stretch it comes nearest at 2.11 eV, where ε is 1.1 + 13i across c and −1.2 + 15i along c."]}, "run_times": {"this_property": ["r²SCAN single point with independent-particle optics (10 atoms, 288 k-points, 159 bands, k·p interpolation between the k-points): 1.9 min on 4 vCPUs (AMD EPYC)."]}}